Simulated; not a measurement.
{"fragment": "H", "formula": "H", "covered_by": "F*, 21 in the cell, or 15.0 a nm²", "face": "Al₃Ti(110)", "about": "Part of a network of reactions for the thermal atomic layer deposition of Al3Ti on itself. The slab was cut from the crystal at rev-vdW-DF2's lattice (a = 3.833, c = 8.610 Å), and is 8.1 Å thick, with its lowest 57% of atoms held and Al outermost. In rev-vdW-DF2 it had the lowest surface energy of 23 endings of 9 low-index faces that aren't polar, each in its smallest cell, at chemical potentials midway between those of the film's equilibria with its two neighbouring solids. In rev-vdW-DF2's tests of this slab with Cl, CO and an adatom, a finer k-mesh than the energies' moved an energy of adsorption by up to 0.03 eV (1.9%), a wider cell (where the site was the same) by 0.007 eV (0.5%), and more held layers by 0.07 eV (4.5%), where the percentages are of those energies' mean size.", "method": "Plane-wave PAW DFT in our DFT code. rev-vdW-DF2 made the structures and vibrations, from starts that learned potentials proposed, and r²SCAN+rVV10, optB88-vdW and RPBE are single points on those structures. optB88-vdW is close kin to rev-vdW-DF2, so their agreement shows little. RPBE has no dispersion, so it binds large fragments too weakly, to the slab and to each other. A star marks what is adsorbed. Energies are electronic, with no zero-point energy unless they say so. PET-MAD ran with D3 dispersion. The slab is Al66Ti18, with its lowest 48 atoms held, in a cell of 1.40 nm² by 22.5 Å, with a dipole correction. Its k-mesh is 2×2 shifted for structures and 3×3 shifted for energies, which are extrapolated from a Gaussian smearing of 0.2 eV. Each energy had a search for lower electronic states. rev-vdW-DF2's also tested for a magnet, and the other methods have spin only where it found one. In a bond or a structure the slab's atoms are marked (s) and the layer's (l), and z is from the slab's highest atom under the layer alone. Atoms count as bonded within 1.22 times the sum of their covalent radii plus 0.1 Å, and hollows of different stacking aren't told apart. Wavenumbers are with the slab held still, so by the reduced mass the stretch of a bond to one of its atoms is too low, by up to about half where that atom is much the lighter. The layer is held still too, so the stretch of a heavy atom's bond to one of its light atoms can be several times too low. The layer's copies are spectators, and whatever the equation names is added to them. Every structure has that same count, which stay whole on the slab but are arranged anew, and its energy is taken against the layer alone, as its own search arranged it, which needn't be the lowest way. What is added can squeeze the spectators into the rest of a small cell, which can cost more than on a wide face at this coverage. Only a metal atom that is added, bare or in a complex, may bond to spectators, and not if one of its ligands is their like. Any other bond to one counts as another species, and so as another step. Whether such a layer would form, or last at a process's temperature, isn't tested here.", "the_layer_alone_in_rev-vdW-DF2": {"copies_by_their_bonds": {"F to 2 Al": 16, "F to 1 Al and 1 Ti": 4, "F to 2 Al and 1 Ti": 1}, "it_rebuilds_the_face": "It moves atoms of the slab by up to about 1.3 Å."}, "known_errors": ["Against 9 binding energies of H, O and small molecules on Ru, Rh and Ir, derived from measurements, the mean absolute error was 0.33 eV (29% of the mean size) in rev-vdW-DF2, 0.49 (43%) in r²SCAN+rVV10, 0.33 (29%) in optB88-vdW and 0.29 (25%) in RPBE. In rev-vdW-DF2, all of them were too strong. RPBE's error is mostly that of NH₃ and two alkanes, which it binds too weakly or not at all. In rev-vdW-DF2, 7 differences between them of over 0.2 eV (0.61 on average) were 25% off, and 100% had the right sign. So rev-vdW-DF2 missed our pass mark (0.2 eV and 25%, with differences under 50% off and 85% right in sign). Trends between faces are barely tested. No measured case had a halogen, a precursor or a large ligand, or was on Mo or a compound.", "That check is of clean faces. Among spectators only two values were checked, water's binding among O on Ru and CO's barrier to burning among O on Rh (with 0.44 of a layer, against the measured 0.5), and the mean absolute error was 0.18 eV (20% of the mean size) in rev-vdW-DF2, 0.33 (37%) in r²SCAN+rVV10, 0.18 (21%) in optB88-vdW and 0.27 (30%) in RPBE. These are too few for a pass.", "A lower arrangement may exist. A fragment that is no step's reactant has seldom had such a start.", "Of 161 random states and tops on covered faces, a search twice as long from another seed found one lower by over 0.1 eV for 29 (18%), by 1.12 eV at most, and only a higher one for 25. It found one for 1 of the 2 that had none.", "In 14 random cases with no spin in the narrower cells, VASP's r²SCAN+rVV10 gave the saddles' heights over their two ends within 0.008 eV of this program's on average (1.0% of their mean size), and 0.04 eV at worst."], "search": "The learned potential PET-MAD relaxed 124 starts, and then 64 changes to the lowest. Some were set aside, as one of the slab's atoms left its site (13 starts); a spectator rose out of contact with the slab (1 start); it bonded to a spectator (1 start). Another learned potential relaxed the lowest again. DFT relaxed 5 of the proposed structures.", "reaction": "0.5 H2(g) → H*", "its_energy_eV": {"covered": {"rev-vdW-DF2": -0.47, "r²SCAN+rVV10": -0.54, "optB88-vdW": -0.46, "RPBE": -0.29, "range": "0.25 eV, 57% of their mean size (0.08 eV without RPBE)", "signs": "agree"}, "clean": {"rev-vdW-DF2": -0.15, "r²SCAN+rVV10": -0.18, "optB88-vdW": -0.14, "RPBE": 0.01}}, "rise_from_the_clean_face_eV": {"rev-vdW-DF2": -0.32, "r²SCAN+rVV10": -0.35, "optB88-vdW": -0.33, "RPBE": -0.31, "range": "0.04 eV, 12% of their mean size (0.03 eV without RPBE)", "signs": "agree"}, "in_rev-vdW-DF2": {"bonded": "H to 1 Al and 1 Ti", "bonded_on_the_clean_face": "H to 2 Al and 1 Ti", "bonds_to_the_slab_Å": {"H1–Ti(s)": [1.79], "H1–Al(s)": [1.8]}, "bader_charge_e": -0.71, "work_function_eV": {"the_layer_alone": 4.84, "with_it": 4.81}, "wavenumbers_cm-1": "368 944 1557", "to_the_nearest_spectators_Å": ["H1–F(l) 2.34", "H1–F(l) 2.59", "H1–F(l) 2.80"], "structure_Å": "H1 0.00 0.00 -0.75; Ti(s) 0.62 -0.82 -2.22; Al(s) 1.63 0.61 -0.28; F(l) 0.61 1.78 0.65; F(l) 1.71 -0.67 1.08; F(l) -2.15 1.07 0.69"}, "notes_on_the_results": {"doubts": ["H*, with the layer, moves an atom of the slab by about 1.3 Å, so it doesn't simply lie on the face as that was cut."]}, "run_times": ["a search for a fragment's layers with the learned potential PET-MAD (114 atoms): 4,804 s on 16 vCPUs (AMD EPYC).", "anneals by molecular dynamics, and relaxations with a learned potential, and not DFT (105 atoms): 137 s on one shared H100.", "relaxations with a learned potential, and not DFT, 2 runs (105 to 106 atoms): 2 to 3 s each on one shared H100.", "rev-vdW-DF2 relaxation of a slab in our DFT code, 9 runs (105 to 106 atoms): 68 to 115 s each on 16 vCPUs (AMD EPYC, Intel Xeon).", "rev-vdW-DF2 single point on a slab in our DFT code, with a search for lower electronic states, 3 runs (105 to 106 atoms): 16 to 480 s each on 16 vCPUs (AMD EPYC, Intel Xeon).", "a search for a fragment's poses with the learned potential PET-MAD (85 atoms): 64 s on 16 vCPUs (Intel Xeon).", "a search for a fragment's poses among spectators with the learned potential PET-MAD (106 atoms): 747 s on 16 vCPUs (AMD EPYC).", "r²SCAN+rVV10 single point on a slab in our DFT code, with a search for lower electronic states, 2 runs (105 to 106 atoms): 131 to 147 s each on 16 vCPUs (AMD EPYC).", "optB88-vdW single point on a slab in our DFT code, with a search for lower electronic states, 2 runs (105 to 106 atoms): 48 to 62 s each on 16 vCPUs (AMD EPYC).", "RPBE single point on a slab in our DFT code, with a search for lower electronic states, 2 runs (105 to 106 atoms): 27 to 32 s each on 16 vCPUs (AMD EPYC).", "rev-vdW-DF2 force constants of an adsorbate by finite differences in our DFT code (106 atoms): 95 s on 16 vCPUs (AMD EPYC)."]}